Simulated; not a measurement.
{"formula": "CdTe", "space_group": "P6_3mc", "property": "point defect", "of": {"defect": "Li on Cd's site"}, "method": {"name": "DD-RSH-CAM supercell at one k-point, with the atoms held where r²SCAN+rVV10 left them after a search in PBEsol, and corrected for its size", "program": "VASP 6.6.1, with our DFT code for the band gap and the permittivities, and pydefect 0.10.1 for the correction", "known_error": "Four deep acceptors' levels were 0.4 to 1.2 eV deeper than measured."}, "notes": ["Charges from +1 to −1 were calculated, in a supercell of 48 atoms whose images lie 11.9 Å apart. There, at one mean-value k-point, away from Γ, VASP relaxed eight defect structures with PBEsol, and then, with r²SCAN+rVV10, the best at each charge that the defect held. A relaxation stops, often at its first step in the second functional, once it is predicted to gain under 4 meV more in the first or 8 meV in the second, and that gain is counted. One that runs out of steps may have up to 50 meV left. The size correction (after Kumagai and Oba) uses a static permittivity of 10.0 to 10.4 by axis.", "This Li has no valence electron left to give once the defect's charge is −1, so at +1 the further holes are on the host's atoms, some of which may have formed a new bond. Only the nearest neighbours are listed, so longer bonds may be left out.", "The remaining notes are on the crystal's structure and ground state.", "The gap in r²SCAN+rVV10 is typically 20 to 30% too narrow, by our tests.", "With spin–orbit coupling a gap in r²SCAN+rVV10 is usually too narrow, so it needn't be nearer the real one than the gap without."], "caution": "Some of these results are doubtful; see the notes after them.", "values": {"host_band_gap_eV": 2.03, "stable_charges": [1, -1], "further_charges_may_be_stable": true, "transition_levels": [{"charges": "+1/-1", "above_valence_band_eV": 0.12, "below_conduction_band_eV": 1.9}]}, "structure": {"cell": {"a": 4.605, "c": 7.55}, "sites": [["Cd", "2b", "1/3", "2/3", 0], ["Te", "2b", "1/3", "2/3", 0.3742]], "relaxed_in": "r²SCAN+rVV10", "starting_structure": "a calculated one from the Materials Project"}, "ground_state": {"method": "r²SCAN+rVV10", "program": "our DFT code", "energy_above_hull_meV_per_atom": 0, "magnetic_order": "none"}, "notes_on_the_results": {"notes": ["VASP then ran DD-RSH-CAM on three of the defect's structures and on the perfect cell, with the atoms held. Those are the states that were stable in r²SCAN or might become so, and the hybrid hasn't tested any other charge. The valence-band top is the perfect cell's highest level, moved by r²SCAN's step from its k-point to the true top, and the gap of 2.0 eV is DD-RSH-CAM's by our DFT code. These values leave out spin–orbit coupling, which narrows the ground state's gap by 0.26 eV. DD-RSH-CAM's share of exact exchange falls from 100% at short range to 14% at long range, which is the inverse of the crystal's electronic permittivity, and is half way between at 0.4 Å.", "As the Fermi level rises through the gap, the defect's charge goes from +1 to −1. (+1/−1) lies 0.12 eV above the valence-band top and 1.90 eV below the conduction-band bottom. It takes more than one electron at once, but there the charge 0 lies 0.05 eV higher by a hydrogen-like estimate, so near that a negative U isn't shown.", "Counting from the valence-band top, the study from r²SCAN+rVV10's energies, in HSE06's gap of 1.6 eV, has (0/−1) shallow, about 0.072 eV from the valence-band top by a hydrogen-like model.", "At a charge of −1, it has 4 Te at 2.74 Å, where Cd had 4 Te at 2.82 Å. At a charge of +1, it has 4 Te at 2.60 to 2.77 Å, where Cd had 4 Te at 2.82 Å, and lies 0.6 Å off the site, and 2 Te atoms have moved 0.8 to 0.9 Å off their sites.", "In DD-RSH-CAM some of the charge is in a band at a charge of 0, so that state is left out.", "These further numbers aren't settled. A state at a charge of 0 isn't counted, since some of the charge is in a band. If it is counted, then by DD-RSH-CAM's own states, at +1, 0 and −1, (+1/0) lies 0.04 eV above the valence-band top, and (0/−1) lies 0.21 eV above the valence-band top. The energy of so spread a hole depends on the cell. At its one k-point, the perfect crystal's highest filled level lies 0.20 eV below the valence-band top, and the hole gains up to 0.21 eV by exchange with itself.", "A charge of 0 came out stable in r²SCAN, and here its energy is only an estimate, so the level that skips it may be false.", "Another form of this crystal is 3 meV per atom lower, so this one may be unstable to a distortion that this supercell can't hold."]}, "run_times": {"this_property": ["Our DFT code, r²SCAN DFPT permittivity and Born charges with their ground state (4 atoms, 196 k-points, 600-point k-mesh for the density and further k-points of its own for the field's response): 92 s on 4 vCPUs (AMD EPYC).", "Our DFT code, RPA@r²SCAN dielectric matrix at one q-point with its ground state (4 atoms, 4 k-points, 1,244 empty bands, 150 eV screening cutoff): 8 s on 16 vCPUs (AMD EPYC).", "Our DFT code, DD-RSH-CAM single point (4 atoms, 144 k-points): 27 s on 16 vCPUs (AMD EPYC).", "Our DFT code, r²SCAN single point, 2 runs (4 atoms): 6 s (75 k-points) and 7 s (320 k-points) on 4 vCPUs (AMD EPYC).", "Our DFT code, r²SCAN single point with band energies, 3 runs (4 atoms): from 6 s (75 k-points, bands at 3 k-points) to 10 s (75 k-points, bands at 60 k-points) on 4 vCPUs, summing to 22 s.", "Our DFT code, HSE06 single point (4 atoms, 144 k-points): 20 s on 16 vCPUs (AMD EPYC).", "Our DFT code, r²SCAN DFPT Γ-point phonons, permittivity and Born charges with their ground state (4 atoms, 196 k-points, 600-point k-mesh for the density and further k-points of its own for the field's response): 91 s on 4 vCPUs (AMD EPYC).", "pydefect, finite-size charge corrections, 9 runs: 2 to 3 s each on 4 vCPUs, summing to 20 s.", "Its runs, timed or not, include those on the perfect crystal, and the semilocal search for the defect's structures."]}}